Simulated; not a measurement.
{"formula": "CaGd2O4", "space_group": "Pnma", "property": "altermagnetism and spin splitting", "method": {"name": "r²SCAN", "program": "dft", "known_error": "Its classing of a given order agreed with a second analysis for all 137 antiferromagnets in our tests, so it is as sure as the calculated order and structure."}, "notes": ["These values belong to the calculated collinear order, which may well not be the real one, and another order would have others.", "The remaining notes are on the crystal's structure and ground state.", "The gap in r²SCAN is typically 20 to 30% too narrow, by our tests.", "r²SCAN can choose the wrong magnetic order, or give one to a crystal that really has none."], "structure": {"cell": {"a": 9.758, "b": 3.44, "c": 11.807}, "sites": [["Ca", "4c", 0.2537, 0.25, 0.1467], ["Gd", "4c", 0.0646, 0.25, 0.8828], ["Gd", "4c", 0.0984, 0.25, 0.3919], ["O", "4c", 0.0182, 0.25, 0.2101], ["O", "4c", 0.0661, 0.25, 0.5868], ["O", "4c", 0.2728, 0.25, 0.8055], ["O", "4c", 0.3519, 0.25, 0.5109]], "relaxed_in": "r²SCAN", "starting_structure": "a calculated one from the Alexandria database"}, "values": {"is_altermagnet": false, "largest_spin_moment_within_a_sphere_μB": 6.85, "best_other_order_less_best_altermagnet_meV_per_magnetic_atom": -1.7}, "ground_state": {"method": "r²SCAN", "program": "dft", "energy_above_hull_meV_per_atom": 75, "magnetic_order": "antiferromagnetic"}, "notes_on_the_results": {"notes": ["In the calculated order, spins are parallel out to 3.44 Å, and opposed in all of the Gd1–Gd1 pairs at 3.49 Å and in all of the Gd2–Gd2 pairs at 3.63 Å. An element's sites are numbered as they come in the structure. The real crystal's pattern can be another.", "It isn't an altermagnet, since an inversion takes one spin's atoms to the other's, which makes the two spins' bands the same at every k-point. Of the orders that were searched, the best altermagnet lies 1.7 meV per Gd higher. That compares the best order of each sort on the structure and k-points of the search's rougher runs, and so leaves out what each gains by relaxing."]}}